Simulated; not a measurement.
{"formula": "CsK3Mg2Sn2", "space_group": "Pm", "property": "orbital make-up of the electronic states", "method": {"name": "r²SCAN, with Löwdin's projections of the states", "program": "our DFT code", "known_error": "In our tests on 61 crystals, our DFT code and VASP agreed within 0.05 eV on a centre and 1 point on a share nine times in ten, but another choice of orbitals often changes a share by 10 to 60% of itself, and typically moves a centre by 0.1 eV, or by 0.3 for an early metal's d and 0.7 for a metal's p."}, "notes": ["Our DFT code projects the states on free atoms' orbitals, made orthogonal by Löwdin's method, and our own script averages over energy, so counts and shares are approximate.", "A shell's centre is the mean energy of the middle 80% of its filled states, over all its element's atoms, and its marks are the means around their 10% and 90% points. Its count includes its share of the bonds, so a formally empty shell has one too.", "Energies are from the valence-band top, and states are counted down to −17 eV. A shell may have gaps between its marks, so its centre is a mean and needn't be a level. Weight in a distant band can pull a mark far out, and the centre too.", "The shares of the highest filled and the lowest empty state are means over any states that are degenerate with them. Those within 0.3 eV can differ, since a flatter band nearby can outweigh that state.", "The empty d shell of Cs isn't projected on, so the other atoms' shares take in part of that weight.", "These states are calculated without spin–orbit coupling, which would split Cs 5p and Sn 5p."], "caution": "Some of these results are doubtful; see the notes after them.", "structure": {"cell": {"a": 7.044, "b": 6.577, "c": 7.396, "beta": 103.95}, "sites": [["Cs", "1a", 0, 0, 0], ["K", "1a", 0.3484, 0, 0.6696], ["K", "1b", 0.086, 0.5, 0.3888], ["K", "1b", 0.7385, 0.5, 0.7181], ["Mg", "2c", 0.5481, 0.2507, 0.1969], ["Sn", "1a", 0.785, 0, 0.4605], ["Sn", "1b", 0.3062, 0.5, 0.9352]], "relaxed_in": "r²SCAN", "starting_structure": "a calculated one from the Open Quantum Materials Database"}, "values": {"filled_shells": {"Cs 5p": {"electrons_per_atom": 6.0, "centre_eV": -9.78, "lower_mark_eV": -9.8, "upper_mark_eV": -9.7}, "K 3p": {"electrons_per_atom": 6.0, "centre_eV": -15.28, "lower_mark_eV": -15.5, "upper_mark_eV": -15.2}, "Sn 5s": {"electrons_per_atom": 1.7, "centre_eV": -6.39, "lower_mark_eV": -6.7, "upper_mark_eV": -3.9}, "Sn 5p": {"electrons_per_atom": 4.1, "centre_eV": -0.79, "lower_mark_eV": -2.3, "upper_mark_eV": -0.2}}, "shares_within_0.3_eV_of_the_valence_band_top_percent": {"Sn 5p": 85, "the rest": 15}, "shares_within_0.3_eV_of_the_conduction_band_bottom_percent": {"Sn 5p": 19, "Sn 5s": 2, "the rest": 79}, "shares_of_the_highest_filled_state_percent": {"Sn 5p": 88, "the rest": 11}, "shares_of_the_lowest_empty_state_percent": {"Sn 5p": 18, "Sn 5s": 12, "the rest": 70}}, "ground_state": {"method": "r²SCAN", "program": "our DFT code", "energy_above_hull_meV_per_atom": 12, "magnetic_order": "none"}, "notes_on_the_results": {"notes": ["The highest energy at which Cs 5p holds most of the states is −9.68 eV, and the next band begins 2.75 eV above that. The highest energy at which K 3p holds most of the states is −15.13 eV, and the next band begins 5.30 eV above that.", "The rest of the states lies in shells that aren't named, such as most elements' outer s, or in no orbital, as between the atoms. At the conduction-band bottom it is so large that the named shells are a poor description. Most metals' empty p shells aren't projected on, so their neighbours' counts and shares take in part of that weight.", "The remaining notes are on the crystal's structure and ground state.", "In r²SCAN, a gap as narrow as this crystal's is often half the real one, or less."]}, "run_times": {"this_property": ["Our DFT code, r²SCAN single point with density of states (8 atoms, 100 k-points, 576-point k-mesh for the density of states): 60 s on 16 vCPUs (Intel Xeon)."]}}